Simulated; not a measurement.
{"formula": "La6Ru3Au", "space_group": "P2_1/m", "property": "relaxed structure and formation energy", "method": {"name": "r²SCAN", "program": "dft", "known_error": "On alloys and other crystals with few anions or none in our tests, it missed measured formation enthalpies by 0.05 eV per atom and volumes by 1.5% on average. Its competing phases and elements may have used any of our builds. Put on one zero, their energies agreed within 0.13 meV per atom in nine of ten, but about one magnetic run in fifty ended in another state."}, "notes": ["A learned potential took the relaxation's first steps, and DFT finished it. No distortion of lower symmetry was looked for, except any that an order of spins or orbitals brings, so the crystal may be unstable against one.", "The values with spin–orbit coupling rest on a further run, with no atom moved. All the others leave it out.", "The hull is built from a list of measured and predicted phases of these elements, in the same method. Most of those were relaxed by a learned potential and then loosely by DFT, which in a few left the potential's cell as it was.", "In our tests the cohesive energies of 22 transition metals missed by 0.4 eV per atom on average, and a compound carries its elements' errors in proportion.", "The states at the Fermi level are averaged over about 0.1 eV.", "A label such as La1 counts that element's sites, in the structure's order.", "The formation energy is relative to double hcp La, hcp Ru and fcc Au.", "Our list of phases has no other structure of this formula, so none was compared."], "structure": {"cell": {"a": 12.091, "b": 4.222, "c": 11.989, "beta": 109.53}, "sites": [["La", "2e", 0.0496, 0.25, 0.4007], ["La", "2e", 0.1071, 0.25, 0.9423], ["La", "2e", 0.3765, 0.25, 0.5488], ["La", "2e", 0.5678, 0.25, 0.9073], ["La", "2e", 0.734, 0.25, 0.2394], ["La", "2e", 0.7866, 0.25, 0.7378], ["Ru", "2e", 0.0378, 0.25, 0.1769], ["Ru", "2e", 0.3413, 0.25, 0.9046], ["Ru", "2e", 0.7878, 0.25, 0.4895], ["Au", "2e", 0.4304, 0.25, 0.3]], "relaxed_in": "r²SCAN", "before_relaxation": {"source": "a calculated one from the Alexandria database", "space_group": "P2_1/m", "cell": {"a": 12.081, "b": 4.209, "c": 12.109, "beta": 109.49}, "sites": [["La", "2e", 0.0447, 0.25, 0.3983], ["La", "2e", 0.1099, 0.25, 0.9467], ["La", "2e", 0.3741, 0.25, 0.5435], ["La", "2e", 0.5685, 0.25, 0.9067], ["La", "2e", 0.7294, 0.25, 0.2389], ["La", "2e", 0.7868, 0.25, 0.7386], ["Ru", "2e", 0.0443, 0.25, 0.1745], ["Ru", "2e", 0.339, 0.25, 0.9138], ["Ru", "2e", 0.7925, 0.25, 0.4896], ["Au", "2e", 0.4363, 0.25, 0.301]]}}, "values": {"formation_energy_eV_per_atom": -0.39, "energy_above_hull_meV_per_atom": 34, "cohesive_energy_eV_per_atom": 4.98, "band_gap_eV": 0.0, "states_at_fermi_level_per_eV_per_atom": 0.64, "unenhanced_sommerfeld_coefficient_mJ_per_K2_per_mol_of_atoms": 1.51, "density_g_per_cm3": 7.68, "volume_Å3_per_atom": 28.84, "magnetic_order": "none", "formation_energy_with_spin_orbit_eV_per_atom": -0.389, "band_gap_with_spin_orbit_eV": 0.0, "states_at_fermi_level_with_spin_orbit_per_eV_per_atom": 0.65, "dimensions_of_bonding": 3, "is_polar": false, "nearest_neighbours_Å": {"La–Ru": 2.64, "La–Au": 3.22}, "neighbours": {"La1": "4 Ru (1 at 2.64, 2 at 2.88 and 1 at 3.66 Å) and 6 La at 3.65 to 3.75 Å", "La2": "4 Ru (2 at 2.81, 1 at 3.01 and 1 at 3.19 Å) and 5 La (1 at 3.83, 2 at 3.93 and 2 at 3.96 Å)", "La3": "2 Ru at 2.83 Å (97° apart), 3 Au (2 at 3.22 and 1 at 3.26 Å) and 5 La (1 at 3.75, 2 at 3.87 and 2 at 3.95 Å)", "La4": "3 Ru (1 at 2.73 and 2 at 3.02 Å), 2 Au at 3.27 Å and 4 La (3 at 3.81 and 1 at 3.84 Å)", "La5": "3 Ru (2 at 2.69 and 1 at 2.85 Å), 8 La at 3.66 to 4.07 Å and 1 Au at 3.97 Å [1 more Ru at 3.99 Å]", "La6": "3 Ru (2 at 2.93 and 1 at 2.98 Å), 2 Au at 3.28 Å and 6 La at 3.65 to 3.95 Å", "Ru1": "6 La at 2.64 to 3.19 Å [octahedron, uneven bonds, angles 82 to 109°]", "Ru2": "6 La at 2.69 to 3.02 Å [octahedron, uneven bonds, angles 83 to 104°]", "Ru3": "7 La (6 at 2.83 to 2.98 and 1 at 3.66 Å)", "Au": "8 La (7 at 3.22 to 3.28 and 1 at 3.97 Å)"}, "lowest_mixture_of_other_formulas": [{"formula": "La3RuAu", "space_group": "Pnma", "share_of_atoms": 0.5, "formation_energy_eV_per_atom": -0.56, "structure_is_by_analogy": true}, {"formula": "La2Ru", "space_group": "Pnma", "share_of_atoms": 0.3, "formation_energy_eV_per_atom": -0.319, "structure_is_from": "OQMD"}, {"formula": "LaRu", "space_group": "P6_3/mmc", "share_of_atoms": 0.2, "formation_energy_eV_per_atom": -0.244, "structure_is_from": "OQMD"}], "energy_above_that_mixture_meV_per_atom": 34}, "notes_on_the_results": {"notes": ["No lower state came from starting with parallel or opposed spins."]}, "run_times": {"relaxation_and_ground_state": ["The learned potential PET-MAD, first guess at the structure, which DFT may not use (20 atoms): 15 s on 4 vCPUs (AMD EPYC).", "r²SCAN single point (20 atoms, 18 k-points, spin-polarised): 70 s on 4 vCPUs (Intel Xeon).", "r²SCAN single point, 14 runs (20 atoms): from 17 s to 70 s (both of those: 60 k-points, spin-polarised, light settings) on 16 vCPUs, summing to 8.2 min.", "r²SCAN relaxation (20 atoms, 81 k-points, 7 steps): 81 s on 16 vCPUs (Intel Xeon).", "r²SCAN single point with band energies (20 atoms, 84 k-points, bands at 148 k-points): 2.0 min on 16 vCPUs (Intel Xeon).", "r²SCAN single point with density of states (20 atoms, 48 k-points, 384-point k-mesh for the density of states): 42 s on 16 vCPUs (AMD EPYC).", "r²SCAN+SOC single point with density of states (20 atoms, 48 k-points, 384-point k-mesh for the density of states): 4.5 min on 16 vCPUs (Intel Xeon).", "Together these used 4.6 vCPU-hours."]}}